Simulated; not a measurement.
{"material": "amorphous SiO₂/largely crystalline HfO₂ with an oxide layer of 75% Mg and 25% La", "family": "dipole layers between amorphous silica and largely crystalline hafnia", "design": {"dopant": "La", "codopant": "Mg", "share": 75}, "added_cations_1e14_per_cm2": {"La": 1.81, "Mg": 5.44}, "method": "Learned potentials made this structure. NEP89 quenched the two films, and PET-MAD relaxed them, and then, with every mass set to 25 u, melted the middle of the stack at 5000 K, held it at 3200 K for 4.5 ps, cooled it to 1400 K in 9 ps and then to 100 K, and relaxed it. r²SCAN at 500 eV (PAW, Γ point, dipole correction) then relaxed it for up to 12 steps, towards 0.12 eV/Å. Atoms tagged 0 stayed where the potentials put them, and those tagged 2 moved as one body. The undoped stacks' and crystalline oxides' values were calculated beforehand in the DFT code, with the same PAW files. A threshold shift is the vacuum step of a blank, which is the same stack with a layer of HfO₂, less this stack's.", "check_against_measurements": "This method missed its check: for six elements, differences between mean shifts were 0.32 V off, where 0.25 was allowed and predicting no change gives 0.44. That supports a large change's direction, and not its size. The other quantities are unchecked.", "limits": "There is no silicon channel, gate metal or fixed charge, and the layer was put at the interface by hand. The potentials have no explicit long-range electrostatics. PET-MAD's energies favour large dipoles more than r²SCAN's do, so it probably exaggerates differences between layers. The slab's free faces can set its gap. The melt's height is fixed by an assumed volume for each oxide, which the added thickness mostly repeats.", "note": "This is one small glass. Its step scatters from glass to glass by 0.6 to 1.2 V, depending on the layer, so only the mean of many is a prediction. A state's shares are as the DFT code divides it among the atoms, and another division would give other shares.", "zero_of_the_shifts": "The blank only adds HfO₂ to HfO₂, which should shift nothing, yet its vacuum step lies 0.26 ± 0.05 V from that of the stack with no layer, for an unknown cause. So the zero of these shifts is unsure by about that much, and those from the blank were mostly more negative than the measured ones.", "threshold_shift_of_all_cells_V": {"mean": -0.414, "standard_error": 0.083, "cells": 127, "mean_from_the_stack_with_no_layer": -0.152}, "r2SCAN": {"vacuum_step_hafnia_less_silica_eV": -1.304, "slab_gap_eV": 4.464, "highest_filled_state_shares": {"O": 0.94, "Si": 0.0, "Hf": 0.03, "Mg": 0.02, "La": 0.01}, "lowest_empty_state_shares": {"O": 0.43, "Si": 0.01, "Hf": 0.53, "Mg": 0.02, "La": 0.02}, "threshold_shift_V": 0.158, "largest_force_left_eV_per_angstrom": 0.115, "dopants": {"La": {"effective_coordination_number": 5.9, "oxygen_bond_angstrom": 2.477, "share_of_its_oxygens_on_Si": 0.62, "share_of_its_oxygens_on_Hf": 0.62}, "Mg": {"effective_coordination_number": 3.82, "oxygen_bond_angstrom": 1.98, "share_of_its_oxygens_on_Si": 0.56, "share_of_its_oxygens_on_Hf": 0.44}}, "Si_O_Si_bridges": 39, "oxygens_on_one_Si": 18, "O_O_bonds": 0}, "structure_from_the_learned_potentials": {"cell_angstrom": [10.5, 10.5, 28.0], "elements": "O O O O O O O O O Si O O Si Si O Si Si Si O O O O O O O Si O O O O O Si O O O O O O O O O O Si Si Si O Si O O O Si O O O Si Si O O Si Si Si O Si O Si Si O O Si O Si Si O Hf O O Hf Hf Hf O O Hf Hf O O O O Hf O O O O Hf Hf Hf Hf Hf O O O O Hf Hf O O O Hf O Hf O O O Hf Hf O O Hf O O Hf O Hf O O O Hf Hf O O O O O O Hf O O O O O O O O O O O O Mg O O O La Mg O O Mg Mg Mg O Mg O La", "tags": "01101110110101000101001000100111001000011100110111111101000100000100111121112212122111121122111111222112222212221121222222121221111122122212111111111111111111111", "positions_angstrom": [[2.528, 2.356, 7.605], [1.916, 10.459, 11.66], [9.528, 10.457, 10.611], [9.384, 2.866, 5.332], [0.883, 3.604, 13.086], [10.09, 5.805, 12.07], [10.09, 6.936, 15.28], [5.701, 1.542, 7.99], [4.444, 1.816, 10.269], [2.412, 8.503, 9.399], [9.777, 0.232, 5.602], [9.91, 7.885, 10.169], [1.121, 2.605, 8.379], [7.44, 2.75, 11.876], [4.651, 5.591, 5.062], [5.046, 5.304, 8.217], [5.757, 1.38, 6.377], [10.096, 9.422, 9.535], [10.267, 6.33, 7.418], [8.98, 3.384, 12.0], [6.161, 8.542, 7.72], [0.676, 4.146, 8.222], [7.238, 8.848, 12.685], [8.3, 8.687, 6.05], [2.06, 7.514, 8.203], [2.782, 2.344, 5.986], [4.862, 0.58, 14.692], [6.246, 7.569, 5.277], [6.214, 5.723, 7.185], [7.778, 6.674, 11.238], [1.242, 9.64, 9.289], [9.31, 6.479, 10.796], [2.756, 3.814, 5.298], [6.211, 10.37, 5.903], [7.02, 2.411, 10.339], [10.495, 1.789, 7.538], [9.468, 9.701, 8.056], [2.093, 6.323, 5.893], [4.251, 1.66, 5.764], [3.882, 9.167, 9.066], [1.267, 2.047, 9.879], [4.76, 6.667, 9.056], [6.706, 8.83, 6.223], [8.045, 3.649, 5.919], [2.344, 9.009, 12.254], [2.123, 0.972, 14.314], [3.29, 5.213, 5.881], [7.03, 2.918, 19.02], [6.423, 3.822, 12.575], [2.508, 8.01, 10.95], [3.454, 10.449, 14.402], [5.475, 4.024, 9.078], [10.287, 1.743, 15.43], [6.95, 8.045, 19.056], [1.117, 7.121, 6.932], [0.461, 0.606, 14.532], [1.428, 1.684, 5.338], [7.371, 4.934, 5.09], [9.78, 4.975, 8.184], [9.988, 4.363, 12.886], [6.162, 5.963, 5.579], [6.855, 2.518, 5.942], [9.676, 9.382, 6.486], [8.59, 4.231, 7.358], [10.389, 1.69, 5.906], [5.261, 8.216, 9.037], [3.717, 4.89, 7.411], [0.492, 8.458, 6.24], [6.617, 7.657, 11.777], [9.267, 5.355, 9.64], [5.625, 2.417, 9.421], [8.791, 5.97, 15.293], [3.511, 9.192, 22.938], [5.362, 1.73, 18.874], [0.039, 6.041, 19.141], [1.552, 8.205, 13.424], [1.762, 2.792, 22.507], [1.763, 8.041, 22.505], [3.584, 4.672, 16.704], [7.014, 6.751, 22.874], [7.003, 5.561, 19.169], [3.511, 5.377, 21.407], [5.262, 8.04, 22.506], [1.853, 0.359, 17.4], [1.976, 3.593, 16.265], [7.503, 1.416, 12.798], [3.128, 9.269, 15.567], [0.016, 0.127, 21.407], [0.15, 2.748, 18.579], [8.438, 5.745, 16.919], [0.01, 3.942, 22.931], [5.261, 9.507, 21.118], [10.48, 9.98, 17.468], [8.862, 1.932, 18.818], [6.857, 4.261, 17.457], [1.33, 7.84, 15.402], [5.889, 5.007, 14.0], [1.133, 8.302, 17.497], [0.013, 6.753, 22.874], [3.514, 1.502, 22.88], [1.763, 4.256, 21.116], [5.238, 7.01, 18.663], [3.607, 9.815, 17.606], [8.765, 9.511, 21.114], [1.765, 1.529, 20.926], [8.766, 6.782, 20.92], [8.762, 2.79, 22.5], [0.013, 9.194, 22.932], [7.11, 9.588, 17.691], [7.01, 3.94, 22.927], [5.259, 1.528, 20.92], [7.014, 1.501, 22.871], [8.658, 6.817, 18.75], [1.893, 6.838, 18.702], [5.262, 6.779, 20.922], [5.354, 0.427, 17.383], [5.261, 2.79, 22.501], [8.762, 4.259, 21.112], [8.768, 1.531, 20.918], [0.012, 5.376, 21.405], [1.765, 6.778, 20.922], [7.013, 0.124, 21.405], [8.686, 0.554, 17.344], [3.512, 3.943, 22.933], [7.008, 0.375, 19.312], [7.012, 5.376, 21.405], [3.512, 0.125, 21.411], [5.386, 5.79, 17.031], [7.333, 9.781, 15.643], [3.476, 8.219, 18.879], [2.387, 6.376, 16.633], [5.35, 8.46, 17.147], [1.765, 9.505, 21.114], [8.764, 8.043, 22.502], [3.578, 0.631, 19.267], [3.512, 6.751, 22.877], [0.013, 1.501, 22.877], [5.26, 4.257, 21.111], [8.54, 3.117, 17.06], [7.013, 9.192, 22.931], [10.429, 0.256, 19.319], [10.139, 0.479, 13.168], [9.306, 4.646, 14.409], [6.001, 8.416, 10.453], [3.477, 5.58, 19.042], [7.352, 6.401, 14.669], [8.464, 10.291, 12.264], [3.994, 4.546, 14.683], [0.34, 9.698, 15.385], [6.573, 3.783, 15.453], [5.799, 8.598, 14.634], [2.286, 3.262, 14.355], [4.82, 3.298, 17.695], [5.607, 6.8, 12.753], [0.075, 3.224, 16.683], [2.858, 0.879, 10.137], [1.624, 1.507, 18.985], [3.717, 9.458, 13.083], [0.357, 1.223, 11.456], [9.008, 8.524, 17.774], [7.683, 1.609, 15.213]]}, "structure_after_r2SCAN": {"cell_angstrom": [10.5, 10.5, 28.0], "elements": "O O O O O O O O O Si O O Si Si O Si Si Si O O O O O O O Si O O O O O Si O O O O O O O O O O Si Si Si O Si O O O Si O O O Si Si O O Si Si Si O Si O Si Si O O Si O Si Si O Hf O O Hf Hf Hf O O Hf Hf O O O O Hf O O O O Hf Hf Hf Hf Hf O O O O Hf Hf O O O Hf O Hf O O O Hf Hf O O Hf O O Hf O Hf O O O Hf Hf O O O O O O Hf O O O O O O O O O O O O Mg O O O La Mg O O Mg Mg Mg O Mg O La", "tags": "01101110110101000101001000100111001000011100110111111101000100000100111121112212122111121122111111222112222212221121222222121221111122122212111111111111111111111", "positions_angstrom": [[2.528, 2.356, 7.605], [1.96, 10.551, 11.534], [9.568, 10.523, 10.564], [9.384, 2.866, 5.332], [0.909, 3.854, 12.993], [10.071, 6.024, 12.026], [10.085, 7.342, 15.037], [5.701, 1.542, 7.99], [4.585, 1.821, 10.333], [2.423, 8.573, 9.325], [9.777, 0.232, 5.602], [9.968, 7.943, 10.099], [1.121, 2.605, 8.379], [7.455, 2.975, 11.758], [4.651, 5.591, 5.062], [5.046, 5.304, 8.217], [5.757, 1.38, 6.377], [10.129, 9.471, 9.507], [10.267, 6.33, 7.418], [8.955, 3.643, 12.0], [6.161, 8.542, 7.72], [0.676, 4.146, 8.222], [7.273, 9.079, 12.55], [8.3, 8.687, 6.05], [2.06, 7.514, 8.203], [2.782, 2.344, 5.986], [4.857, 1.003, 14.458], [6.246, 7.569, 5.277], [6.214, 5.723, 7.185], [7.755, 6.862, 11.116], [1.257, 9.704, 9.21], [9.291, 6.594, 10.722], [2.756, 3.814, 5.298], [6.211, 10.37, 5.903], [7.15, 2.544, 10.214], [10.495, 1.789, 7.538], [9.468, 9.701, 8.056], [2.093, 6.323, 5.893], [4.251, 1.66, 5.764], [3.873, 9.222, 8.92], [1.346, 2.114, 9.871], [4.776, 6.686, 9.056], [6.706, 8.83, 6.223], [8.045, 3.649, 5.919], [2.461, 9.144, 12.142], [2.15, 1.33, 14.044], [3.29, 5.213, 5.881], [7.03, 3.507, 18.775], [6.396, 4.06, 12.365], [2.617, 8.112, 10.872], [3.484, 10.808, 14.17], [5.454, 4.036, 9.082], [10.36, 2.04, 15.377], [6.953, 8.612, 18.82], [1.117, 7.121, 6.932], [0.503, 1.008, 14.341], [1.428, 1.684, 5.338], [7.371, 4.934, 5.09], [9.78, 4.975, 8.184], [10.016, 4.594, 12.833], [6.162, 5.963, 5.579], [6.855, 2.518, 5.942], [9.676, 9.382, 6.486], [8.59, 4.231, 7.358], [10.389, 1.69, 5.906], [5.227, 8.251, 8.992], [3.717, 4.89, 7.411], [0.492, 8.458, 6.24], [6.634, 7.892, 11.662], [9.254, 5.404, 9.628], [5.695, 2.443, 9.401], [8.829, 6.342, 15.08], [3.51, 9.846, 22.669], [5.372, 2.304, 18.614], [0.028, 6.627, 18.917], [1.674, 8.367, 13.305], [1.76, 3.446, 22.239], [1.761, 8.694, 22.236], [3.573, 5.181, 16.46], [7.012, 7.405, 22.605], [6.979, 6.154, 18.905], [3.51, 6.03, 21.138], [5.261, 8.694, 22.237], [1.877, 0.9, 17.133], [2.002, 4.058, 16.036], [7.467, 1.65, 12.681], [3.133, 9.694, 15.373], [0.014, 0.781, 21.138], [0.144, 3.355, 18.263], [8.424, 6.262, 16.697], [0.008, 4.596, 22.662], [5.259, 10.161, 20.849], [10.479, 10.588, 17.16], [8.874, 2.52, 18.543], [6.85, 4.812, 17.217], [1.32, 8.241, 15.255], [5.879, 5.328, 13.734], [1.101, 8.862, 17.306], [0.011, 7.407, 22.605], [3.512, 2.156, 22.611], [1.761, 4.91, 20.847], [5.232, 7.564, 18.411], [3.633, 10.392, 17.354], [8.763, 10.165, 20.845], [1.763, 2.183, 20.657], [8.764, 7.436, 20.651], [8.76, 3.444, 22.232], [0.012, 9.848, 22.663], [7.123, 10.133, 17.479], [7.008, 4.594, 22.658], [5.257, 2.182, 20.651], [7.012, 2.155, 22.602], [8.662, 7.396, 18.495], [1.889, 7.43, 18.483], [5.26, 7.433, 20.653], [5.398, 1.015, 17.105], [5.259, 3.444, 22.232], [8.76, 4.913, 20.844], [8.766, 2.185, 20.649], [0.01, 6.03, 21.137], [1.763, 7.432, 20.653], [7.011, 0.778, 21.136], [8.63, 1.1, 17.105], [3.511, 4.597, 22.664], [7.001, 0.965, 19.066], [7.01, 6.03, 21.136], [3.511, 0.779, 21.142], [5.368, 6.358, 16.733], [7.342, 10.2, 15.412], [3.478, 8.808, 18.619], [2.35, 6.853, 16.46], [5.357, 9.026, 16.934], [1.764, 10.158, 20.845], [8.762, 8.697, 22.233], [3.591, 1.228, 18.994], [3.51, 7.405, 22.608], [0.011, 2.155, 22.608], [5.258, 4.911, 20.842], [8.509, 3.646, 16.788], [7.011, 9.846, 22.662], [10.43, 0.879, 19.028], [10.121, 0.893, 13.024], [9.424, 4.927, 14.392], [5.962, 8.608, 10.366], [3.503, 6.186, 18.836], [7.417, 6.672, 14.361], [8.472, 10.545, 12.201], [3.991, 4.978, 14.45], [0.376, 10.077, 15.126], [6.508, 4.198, 15.255], [5.818, 8.912, 14.505], [2.4, 3.622, 14.159], [4.796, 3.878, 17.486], [5.559, 7.099, 12.609], [0.045, 3.759, 16.332], [2.963, 0.977, 10.072], [1.626, 2.124, 18.686], [3.812, 9.717, 12.93], [0.421, 1.263, 11.321], [9.024, 9.097, 17.543], [7.567, 2.04, 15.037]]}, "run_times": ["melt and quench of 2 cells with the learned potential PET-MAD, 64 runs (161 atoms): 1,964 to 5,217 s each on 4 vCPUs (AMD EPYC, Intel Xeon).", "r²SCAN relaxation, 127 runs (161 atoms): 102 to 968 s each on 16 vCPUs (AMD EPYC, Intel Xeon).", "HSE06 single point, 4 runs (161 atoms): 380 to 702 s each on 16 vCPUs (AMD EPYC, Intel Xeon)."]}